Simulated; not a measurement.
{"formula": "BaAgF6", "space_group": "P-1", "property": "magnetic ordering temperature, exchange couplings and magnons", "method": {"name": "r²SCAN fit to collinear orders' energies, with a classical Monte Carlo", "program": "The DFT code and UppASD 6.0.2", "known_error": "Our tests had too few crystals with such spins to give its error."}, "notes": ["These values belong to the calculated collinear order, which may well not be the real one, and another order would have others.", "The couplings are from the energies of collinear orders, with the relaxed crystal held. 36 runs were made, in cells of up to 32 atoms. The k-meshes have 40 to 100 points.", "The model leaves out anisotropy, which can hold a collinear order against a small gain.", "The Curie–Weiss temperature is much rougher than an ordering temperature, and can have the wrong sign where couplings compete.", "A coupling's neighbours are the number of such pairs that an atom of its first site has, on average.", "With the same couplings, quantum spins S would have mean-field and Curie–Weiss temperatures (S + 1)/S times as large as these classical ones.", "The remaining notes are on the crystal's structure and ground state.", "r²SCAN can choose the wrong magnetic order, or give one to a crystal that really has none."], "caution": "Some of these results are doubtful; see the notes after them.", "values": {"neel_temperature_K": null, "mean_field_temperature_K": null, "curie_weiss_temperature_K": -15, "model_keeps_the_order": false, "magnon_bandwidth_meV": null, "mean_spins_with_what_they_induce_μB": {"Ag": 1.0}, "chief_couplings": [{"pair": "Ag–Ag", "distance_Å": 4.71, "neighbours": 2, "spins": "parallel", "J_meV": -0.07}, {"pair": "Ag–Ag", "distance_Å": 4.98, "neighbours": 2, "spins": "opposed", "J_meV": -0.01}, {"pair": "Ag–Ag", "distance_Å": 5.07, "neighbours": 2, "spins": "parallel", "J_meV": 0.07}, {"pair": "Ag–Ag", "distance_Å": 6.34, "neighbours": 2, "spins": "opposed", "J_meV": 0.08}, {"pair": "Ag–Ag", "distance_Å": 6.39, "neighbours": 2, "spins": "parallel", "J_meV": 0.04}, {"pair": "Ag–Ag", "distance_Å": 6.69, "neighbours": 2, "spins": "opposed", "J_meV": -1.81}, {"pair": "Ag–Ag", "distance_Å": 9.0, "neighbours": 2, "spins": "opposed", "J_meV": -0.19}]}, "structure": {"cell": {"a": 4.713, "b": 5.075, "c": 4.982, "alpha": 96.56, "beta": 98.29, "gamma": 98.62}, "sites": [["Ag", "1d", 0.5, 0, 0], ["Ba", "1g", 0, 0.5, 0.5], ["F", "2i", 0.1587, 0.7696, 0.0613], ["F", "2i", 0.269, 0.0593, 0.6672], ["F", "2i", 0.433, 0.3439, 0.2427]], "relaxed_in": "r²SCAN", "starting_structure": "a calculated one from the Alexandria database"}, "ground_state": {"method": "r²SCAN", "program": "dft", "energy_above_hull_meV_per_atom": 0, "magnetic_order": "antiferromagnetic"}, "notes_on_the_results": {"notes": ["They are fitted to E = −Σ J e·e over pairs of unit vectors, so a positive J favours parallel spins. There are 13 couplings, out to 9.0 Å, which take in those of longer bonds. Of the couplings, 6 are too small to tell from none, and taken as none. The fit misses the energies by 0.01 meV per spin, where those energies span 4.2 meV per spin. Divalent silver is like divalent copper, for which KCuF₃ came out over four times too warm, and it has hardly been tested here.", "All of one atom's couplings add up to: Ag +3.93 meV. In such a sum each counts as positive where it favours this order. In the model, parallel spins lie 3.8 meV per spin above this order, with the structure held.", "Cooled in UppASD, the model ends in a spiral or canted state, 0.04 meV per spin below this order. That gain is 1.9% of the cooled state's energy. In that state the Ag–Ag pairs at 6.34 Å that are opposed in this order have a mean cosine of +0.48, and the Ag–Ag pairs at 9.00 Å that are opposed in this order have a mean cosine of −0.72.", "In a classical Monte Carlo (UppASD) the cooled state orders at 5.6 K, against 15 K in mean field. Since that state isn't the collinear order that was calculated, neither of its temperatures is given as a value.", "The remaining notes are on the crystal's structure and ground state.", "Without a U, the gap in r²SCAN of a compound with moments on an open d shell can be several times too narrow."]}, "run_times": {"this_property": ["r²SCAN single point, 36 runs (spin-polarised): from 7 s (16 atoms, 80 k-points) to 27 s (32 atoms, 48 k-points) on 16 vCPUs, summing to 9.7 min.", "UppASD, classical Heisenberg Monte Carlo temperature scan with the model's ground state (2 spins and 14 couplings per cell, supercells of some thousands of spins): 35 s on 16 vCPUs (Intel Xeon).", "Together these used 2.7 vCPU-hours."]}}